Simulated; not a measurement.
{"formula": "C4HCl2NO2", "space_group": "P2_1/c", "property": "orbital make-up of the electronic states", "method": {"name": "r²SCAN+rVV10, with Löwdin's projections of the states", "program": "our DFT code", "known_error": "In our tests on 61 crystals, our DFT code and VASP agreed within 0.05 eV on a centre and 1 point on a share nine times in ten, but another choice of orbitals often changes a share by 10 to 60% of itself, and typically moves a centre by 0.1 eV, or by 0.3 for an early metal's d and 0.7 for a metal's p."}, "notes": ["Our DFT code projects the states on free atoms' orbitals, made orthogonal by Löwdin's method, and our own script averages over energy, so counts and shares are approximate.", "A shell's centre is the mean energy of the middle 80% of its filled states, over all its element's atoms, and its marks are the means around their 10% and 90% points. Its count includes its share of the bonds, so a formally empty shell has one too.", "Energies are from the valence-band top, and states are counted down to −12 eV. A shell may have gaps between its marks, so its centre is a mean and needn't be a level. Weight in a distant band can pull a mark far out, and the centre too.", "The shares of the highest filled and the lowest empty state are means over any states that are degenerate with them. Those within 0.3 eV can differ, since a flatter band nearby can outweigh that state.", "The rest of the states lies in shells that aren't named, such as most elements' outer s, or in no orbital, as between the atoms.", "The remaining notes are on the crystal's structure and ground state.", "In a crystal of molecules, the gap in r²SCAN+rVV10 was typically 35 to 45% narrower than by G₀W₀ in our tests."], "caution": "Some of these results are doubtful; see the notes after them.", "values": {"filled_shells": {"C 2p": {"electrons_per_atom": 2.2, "centre_eV": -5.75, "lower_mark_eV": -9.8, "upper_mark_eV": -1.2}, "H 1s": {"electrons_per_atom": 0.5, "centre_eV": -8.19, "lower_mark_eV": -9.7, "upper_mark_eV": -5.2}, "O 2p": {"electrons_per_atom": 4.6, "centre_eV": -3.41, "lower_mark_eV": -6.8, "upper_mark_eV": -0.8}, "N 2p": {"electrons_per_atom": 3.9, "centre_eV": -5.77, "lower_mark_eV": -10.7, "upper_mark_eV": -0.8}, "Cl 3p": {"electrons_per_atom": 5.0, "centre_eV": -3.08, "lower_mark_eV": -6.5, "upper_mark_eV": -0.8}}, "shares_within_0.3_eV_of_the_valence_band_top_percent": {"Cl 3p": 48, "C 2p": 36, "N 2p": 13, "O 2p": 2, "the rest": 1}, "shares_within_0.3_eV_of_the_conduction_band_bottom_percent": {"C 2p": 62, "O 2p": 28, "Cl 3p": 8, "the rest": 3}, "shares_of_the_highest_filled_state_percent": {"Cl 3p": 50, "C 2p": 37, "N 2p": 11, "O 2p": 1, "the rest": 1}, "shares_of_the_lowest_empty_state_percent": {"C 2p": 62, "O 2p": 27, "Cl 3p": 7, "the rest": 3}}, "structure": {"cell": {"a": 6.992, "b": 8.007, "c": 10.065, "beta": 98.92}, "sites": [["C", "4e", 0.1114, 0.2317, 0.3625], ["C", "4e", 0.2309, 0.1799, 0.978], ["C", "4e", 0.2629, 0.0347, 0.5041], ["C", "4e", 0.3208, 0.2036, 0.5613], ["H", "4e", 0.0784, 0.5276, 0.8209], ["O", "4e", 0.011, 0.2076, 0.7656], ["O", "4e", 0.3131, 0.6001, 0.0509], ["N", "4e", 0.1379, 0.0637, 0.3859], ["Cl", "4e", 0.243, 0.5294, 0.4881], ["Cl", "4e", 0.4746, 0.228, 0.7056]], "relaxed_in": "r²SCAN+rVV10", "starting_structure": "a measured one from the Crystallography Open Database"}, "ground_state": {"method": "r²SCAN+rVV10", "program": "our DFT code", "energy_above_hull_meV_per_atom": 174, "magnetic_order": "none"}, "notes_on_the_results": {"notes": ["What a shell has below the lowest energy that is counted, as in the 2s bands of N, O and F, is left out, so its count can be short. That limit may run through a band here, so the marks and centres of N 2p may depend on it.", "The remaining notes are on the crystal's structure and ground state.", "Its volume ends 7% smaller than in the measured structure from which it began. The calculation leaves out thermal and zero-point expansion."]}, "run_times": {"this_property": ["Our DFT code, r²SCAN+rVV10 single point with density of states (40 atoms, 36 k-points, 336-point k-mesh for the density of states): 1.7 min on 16 vCPUs (Intel Xeon)."]}}